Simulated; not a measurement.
{"material": "amorphous SiO₂/largely crystalline HfO₂ with an oxide layer of 75% B and 25% Lu", "family": "dipole layers between amorphous silica and largely crystalline hafnia", "design": {"dopant": "Lu", "codopant": "B", "share": 75}, "added_cations_1e14_per_cm2": {"B": 5.44, "Lu": 1.81}, "method": "Learned potentials made this structure. NEP89 quenched the two films, and PET-MAD relaxed them, and then, with every mass set to 25 u, melted the middle of the stack at 5000 K, held it at 3200 K for 4.5 ps, cooled it to 1400 K in 9 ps and then to 100 K, and relaxed it. r²SCAN at 500 eV (PAW, Γ point, dipole correction) then relaxed it for up to 12 steps, towards 0.12 eV/Å. Atoms tagged 0 stayed where the potentials put them, and those tagged 2 moved as one body. The undoped stacks' and crystalline oxides' values were calculated beforehand in the DFT code, with the same PAW files. A threshold shift is the vacuum step of a blank, which is the same stack with a layer of HfO₂, less this stack's.", "check_against_measurements": "This method missed its check: for six elements, differences between mean shifts were 0.32 V off, where 0.25 was allowed and predicting no change gives 0.44. That supports a large change's direction, and not its size. The other quantities are unchecked. No measured shift was compared for B. No measured shift was compared for Lu.", "limits": "There is no silicon channel, gate metal or fixed charge, and the layer was put at the interface by hand. The potentials have no explicit long-range electrostatics. PET-MAD's energies favour large dipoles more than r²SCAN's do, so it probably exaggerates differences between layers. The slab's free faces can set its gap. The melt's height is fixed by an assumed volume for each oxide, which the added thickness mostly repeats.", "note": "This is one small glass. Its step scatters from glass to glass by 0.6 to 1.2 V, depending on the layer, so only the mean of many is a prediction. A state's shares are as the DFT code divides it among the atoms, and another division would give other shares.", "zero_of_the_shifts": "The blank only adds HfO₂ to HfO₂, which should shift nothing, yet its vacuum step lies 0.26 ± 0.05 V from that of the stack with no layer, for an unknown cause. So the zero of these shifts is unsure by about that much, and those from the blank were mostly more negative than the measured ones. This layer's mean shift is negative from the blank and positive from the stack with no layer, so the calculation doesn't show which way it moves a threshold.", "threshold_shift_of_all_cells_V": {"mean": -0.133, "standard_error": 0.079, "cells": 128, "mean_from_the_stack_with_no_layer": 0.132}, "r2SCAN": {"vacuum_step_hafnia_less_silica_eV": -2.692, "slab_gap_eV": 3.229, "highest_filled_state_shares": {"Si": 0.03, "O": 0.89, "Hf": 0.0, "B": 0.0, "Lu": 0.07}, "lowest_empty_state_shares": {"Si": 0.0, "O": 0.36, "Hf": 0.62, "B": 0.01, "Lu": 0.0}, "threshold_shift_V": 0.6, "largest_force_left_eV_per_angstrom": 0.1, "dopants": {"B": {"effective_coordination_number": 3.14, "oxygen_bond_angstrom": 1.39, "share_of_its_oxygens_on_Si": 0.18, "share_of_its_oxygens_on_Hf": 0.65}, "Lu": {"effective_coordination_number": 4.7, "oxygen_bond_angstrom": 2.171, "share_of_its_oxygens_on_Si": 0.44, "share_of_its_oxygens_on_Hf": 0.44}}, "Si_O_Si_bridges": 43, "oxygens_on_one_Si": 10, "O_O_bonds": 0}, "structure_from_the_learned_potentials": {"cell_angstrom": [10.5, 10.5, 29.0], "elements": "Si O Si Si Si O O O O Si O O Si O O O O O Si O O Si O O Si Si O Si O Si O O O O Si O O Si O Si O O O Si Si O Si Si Si O Si O O O Si O O O O O O O O Si O O O O O Si O O O Hf Hf Hf Hf Hf Hf O Hf O Hf O O O O O Hf Hf O O O O Hf O O O Hf O O O O O Hf O O O O Hf Hf Hf Hf O O O O O O O O Hf O Hf O O O Hf O O O O Hf O O O O Hf O Hf O O Hf O O O B O B O O Lu O B B B O Lu O O B O O O", "tags": "11110110001110111110001100100110001001000111100100111100011001000011011112122121111121212221122221111212121121221211221111211221112211222222122211111111111111111111", "positions_angstrom": [[9.154, 7.963, 12.194], [8.958, 1.298, 12.747], [6.526, 8.625, 11.643], [2.644, 7.884, 9.572], [8.864, 7.868, 6.583], [0.426, 3.303, 12.644], [1.986, 6.776, 13.448], [5.533, 2.681, 6.92], [7.373, 4.471, 6.28], [2.384, 2.802, 9.136], [5.305, 8.357, 12.62], [9.369, 4.018, 10.563], [4.872, 4.336, 12.02], [10.433, 10.126, 8.811], [3.33, 9.345, 9.527], [8.732, 1.135, 10.043], [9.089, 8.175, 10.563], [3.162, 1.574, 9.827], [7.934, 7.489, 9.611], [9.747, 3.645, 5.631], [7.304, 3.575, 8.724], [9.928, 2.061, 6.012], [7.37, 9.995, 11.69], [10.204, 6.783, 12.407], [4.35, 5.27, 9.04], [6.373, 3.944, 7.431], [1.973, 7.692, 11.031], [0.784, 9.171, 7.799], [3.167, 4.187, 8.921], [3.183, 5.962, 14.15], [1.287, 5.236, 11.155], [6.188, 0.344, 5.902], [8.029, 0.079, 7.747], [1.421, 7.861, 8.485], [0.395, 3.856, 11.172], [2.064, 2.247, 7.673], [4.922, 0.519, 8.254], [5.286, 1.433, 12.074], [10.311, 8.581, 6.662], [8.949, 4.845, 6.413], [3.718, 6.763, 9.12], [0.208, 1.061, 17.955], [7.583, 7.569, 12.514], [8.529, 4.524, 9.298], [4.07, 0.27, 9.615], [1.906, 10.106, 7.116], [2.13, 1.106, 6.539], [8.037, 0.988, 11.511], [5.07, 1.144, 6.754], [5.334, 5.141, 7.772], [6.722, 4.478, 14.428], [6.239, 4.482, 12.886], [4.891, 0.255, 11.012], [7.852, 5.902, 9.804], [7.746, 10.481, 6.141], [3.649, 1.097, 5.956], [9.071, 6.394, 5.908], [5.033, 4.936, 10.513], [3.804, 5.156, 12.9], [9.815, 1.931, 7.641], [0.899, 1.515, 5.541], [5.234, 0.775, 13.547], [9.45, 4.824, 7.97], [9.256, 0.728, 8.579], [8.181, 7.773, 8.068], [7.981, 8.925, 5.701], [8.863, 0.911, 19.872], [6.737, 1.962, 11.596], [8.751, 1.072, 5.424], [1.272, 6.604, 12.007], [6.5, 8.097, 10.112], [1.068, 2.964, 10.006], [1.798, 2.919, 16.016], [7.114, 9.139, 23.147], [1.528, 7.623, 18.239], [8.864, 6.554, 22.048], [5.362, 1.303, 22.045], [3.575, 0.183, 19.37], [5.362, 6.552, 22.049], [2.066, 8.463, 16.578], [7.094, 4.917, 19.398], [7.112, 6.036, 14.871], [4.047, 8.276, 16.583], [4.283, 6.9, 14.904], [1.861, 10.434, 23.516], [0.204, 4.521, 15.304], [0.117, 5.146, 21.569], [1.736, 6.356, 19.939], [0.113, 9.141, 23.148], [1.862, 6.553, 22.052], [0.109, 10.395, 21.564], [5.204, 4.112, 18.669], [3.401, 6.708, 17.964], [3.611, 10.39, 21.561], [0.113, 3.889, 23.15], [7.114, 2.416, 21.758], [1.86, 2.739, 23.573], [1.951, 9.244, 19.349], [8.866, 2.39, 18.201], [2.574, 5.004, 15.304], [8.843, 6.384, 19.744], [8.864, 7.99, 23.575], [4.382, 9.527, 18.066], [5.362, 10.431, 23.518], [7.071, 0.062, 19.226], [0.114, 7.672, 21.757], [6.108, 7.752, 16.722], [1.792, 1.207, 19.908], [8.861, 10.432, 23.522], [3.735, 5.347, 19.392], [8.864, 1.304, 22.047], [3.613, 9.139, 23.146], [0.192, 10.282, 19.464], [1.862, 7.993, 23.576], [10.471, 3.612, 17.944], [7.834, 4.342, 17.594], [7.115, 10.389, 21.562], [3.612, 7.665, 21.76], [5.504, 6.238, 19.96], [5.362, 1.092, 15.89], [5.699, 3.843, 15.523], [6.2, 7.813, 14.37], [0.112, 2.423, 21.755], [1.707, 2.444, 17.935], [7.678, 9.066, 14.719], [7.114, 7.666, 21.758], [8.86, 5.181, 23.519], [5.381, 2.64, 17.089], [8.793, 3.755, 19.864], [8.884, 1.943, 16.205], [5.363, 2.739, 23.572], [3.609, 5.138, 21.566], [0.113, 4.883, 19.485], [5.364, 0.825, 19.994], [7.11, 5.14, 21.564], [3.612, 2.416, 21.758], [5.361, 5.18, 23.522], [3.611, 3.888, 23.149], [8.864, 2.74, 23.575], [1.86, 1.305, 22.044], [8.216, 3.883, 14.561], [5.363, 7.99, 23.572], [7.113, 3.887, 23.147], [1.862, 5.182, 23.528], [10.008, 8.429, 18.854], [6.927, 8.662, 18.81], [8.897, 9.544, 14.371], [8.322, 0.022, 17.44], [7.058, 7.932, 17.666], [3.639, 1.783, 17.989], [4.875, 9.448, 15.06], [8.916, 5.369, 16.085], [9.583, 9.122, 13.253], [9.296, 7.192, 18.564], [8.844, 0.565, 16.309], [1.496, 4.175, 15.51], [10.385, 6.292, 17.923], [9.784, 2.516, 14.161], [2.102, 4.01, 19.173], [8.267, 7.217, 17.524], [5.162, 0.289, 14.827], [4.382, 2.782, 12.012], [6.847, 1.938, 18.261], [9.491, 10.455, 15.23]]}, "structure_after_r2SCAN": {"cell_angstrom": [10.5, 10.5, 29.0], "elements": "Si O Si Si Si O O O O Si O O Si O O O O O Si O O Si O O Si Si O Si O Si O O O O Si O O Si O Si O O O Si Si O Si Si Si O Si O O O Si O O O O O O O O Si O O O O O Si O O O Hf Hf Hf Hf Hf Hf O Hf O Hf O O O O O Hf Hf O O O O Hf O O O Hf O O O O O Hf O O O O Hf Hf Hf Hf O O O O O O O O Hf O Hf O O O Hf O O O O Hf O O O O Hf O Hf O O Hf O O O B O B O O Lu O B B B O Lu O O B O O O", "tags": "11110110001110111110001100100110001001000111100100111100011001000011011112122121111121212221122221111212121121221211221111211221112211222222122211111111111111111111", "positions_angstrom": [[9.19, 8.002, 12.134], [8.938, 1.349, 12.741], [6.545, 8.702, 11.577], [2.648, 7.889, 9.56], [8.864, 7.868, 6.583], [0.528, 3.301, 12.578], [2.009, 6.758, 13.429], [5.533, 2.681, 6.92], [7.373, 4.471, 6.28], [2.384, 2.802, 9.136], [5.334, 8.431, 12.565], [9.366, 4.033, 10.568], [4.941, 4.371, 11.958], [10.433, 10.126, 8.811], [3.333, 9.35, 9.531], [8.789, 1.189, 10.038], [9.121, 8.17, 10.515], [3.153, 1.575, 9.841], [7.94, 7.481, 9.595], [9.747, 3.645, 5.631], [7.304, 3.575, 8.724], [9.928, 2.061, 6.012], [7.411, 10.049, 11.629], [10.218, 6.817, 12.415], [4.35, 5.27, 9.04], [6.373, 3.944, 7.431], [1.985, 7.719, 11.031], [0.784, 9.171, 7.799], [3.167, 4.187, 8.921], [3.265, 5.997, 14.076], [1.273, 5.273, 11.113], [6.188, 0.344, 5.902], [8.029, 0.079, 7.747], [1.421, 7.861, 8.485], [0.405, 3.882, 11.12], [2.064, 2.247, 7.673], [4.922, 0.519, 8.254], [5.329, 1.489, 12.003], [10.311, 8.581, 6.662], [8.949, 4.845, 6.413], [3.718, 6.763, 9.12], [0.274, 1.179, 17.763], [7.612, 7.642, 12.469], [8.525, 4.527, 9.291], [4.065, 0.277, 9.605], [1.906, 10.106, 7.116], [2.13, 1.106, 6.539], [8.058, 1.047, 11.47], [5.07, 1.144, 6.754], [5.334, 5.141, 7.772], [6.837, 4.553, 14.301], [6.334, 4.532, 12.774], [4.909, 0.28, 10.991], [7.848, 5.902, 9.816], [7.746, 10.481, 6.141], [3.649, 1.097, 5.956], [9.071, 6.394, 5.908], [5.095, 4.95, 10.463], [3.89, 5.229, 12.817], [9.815, 1.931, 7.641], [0.899, 1.515, 5.541], [5.358, 0.884, 13.494], [9.45, 4.824, 7.97], [9.256, 0.728, 8.579], [8.181, 7.773, 8.068], [7.981, 8.925, 5.701], [8.952, 1.024, 19.696], [6.76, 2.02, 11.482], [8.751, 1.072, 5.424], [1.281, 6.622, 11.986], [6.518, 8.129, 10.075], [1.05, 2.976, 9.966], [1.745, 2.904, 15.761], [7.201, 9.253, 22.943], [1.61, 7.749, 18.067], [8.951, 6.669, 21.844], [5.448, 1.417, 21.842], [3.658, 0.315, 19.166], [5.448, 6.667, 21.846], [2.14, 8.596, 16.416], [7.182, 5.033, 19.199], [7.189, 6.112, 14.757], [4.114, 8.379, 16.429], [4.348, 6.966, 14.812], [1.947, 10.548, 23.313], [0.323, 4.678, 15.13], [0.204, 5.26, 21.365], [1.821, 6.465, 19.751], [0.2, 9.256, 22.944], [1.948, 6.667, 21.849], [0.196, 10.51, 21.36], [5.293, 4.222, 18.489], [3.48, 6.839, 17.797], [3.697, 10.505, 21.358], [0.2, 4.004, 22.946], [7.2, 2.53, 21.554], [1.947, 2.854, 23.37], [2.028, 9.374, 19.168], [8.952, 2.502, 18.047], [2.723, 4.975, 15.22], [8.937, 6.504, 19.551], [8.951, 8.105, 23.371], [4.482, 9.645, 17.906], [5.448, 10.546, 23.315], [7.141, 0.166, 19.052], [0.2, 7.786, 21.554], [6.18, 7.84, 16.588], [1.865, 1.34, 19.695], [8.947, 10.546, 23.319], [3.828, 5.454, 19.188], [8.95, 1.418, 21.844], [3.7, 9.254, 22.942], [0.263, 10.396, 19.265], [1.949, 8.107, 23.372], [10.549, 3.734, 17.749], [7.933, 4.472, 17.42], [7.201, 10.504, 21.358], [3.698, 7.78, 21.557], [5.587, 6.354, 19.764], [5.616, 1.125, 15.825], [5.792, 3.918, 15.372], [6.284, 7.891, 14.276], [0.199, 2.538, 21.551], [1.771, 2.551, 17.713], [7.73, 9.192, 14.628], [7.2, 7.78, 21.555], [8.946, 5.296, 23.316], [5.488, 2.726, 16.929], [8.886, 3.88, 19.689], [8.885, 2.014, 16.069], [5.449, 2.854, 23.368], [3.696, 5.253, 21.362], [0.203, 5.005, 19.279], [5.437, 0.96, 19.802], [7.197, 5.254, 21.36], [3.698, 2.531, 21.555], [5.447, 5.295, 23.318], [3.698, 4.002, 22.946], [8.951, 2.855, 23.372], [1.946, 1.419, 21.84], [8.335, 3.985, 14.445], [5.45, 8.105, 23.369], [7.2, 4.002, 22.944], [1.949, 5.297, 23.325], [10.091, 8.546, 18.689], [7.01, 8.758, 18.667], [8.958, 9.636, 14.266], [8.4, 0.097, 17.322], [7.14, 8.04, 17.516], [3.713, 1.896, 17.761], [4.955, 9.542, 14.957], [9.043, 5.502, 15.916], [9.639, 9.181, 13.164], [9.387, 7.317, 18.379], [8.904, 0.639, 16.182], [1.574, 4.22, 15.326], [10.475, 6.421, 17.731], [9.888, 2.547, 14.093], [2.195, 4.134, 18.931], [8.358, 7.345, 17.348], [5.317, 0.365, 14.748], [4.419, 2.832, 11.976], [6.948, 2.077, 18.14], [9.583, 10.523, 15.132]]}, "run_times": ["melt and quench of 2 cells with the learned potential PET-MAD, 64 runs (164 atoms): 1,990 to 3,538 s each on 4 vCPUs (AMD EPYC, Intel Xeon).", "r²SCAN relaxation, 128 runs (164 atoms): 103 to 1,039 s each on 16 vCPUs (AMD EPYC, Intel Xeon).", "HSE06 single point, 4 runs (164 atoms): 439 to 869 s each on 16 vCPUs (AMD EPYC, Intel Xeon)."]}